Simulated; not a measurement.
{"formula": "K2LiUSe4", "space_group": "P2/m", "property": "relaxed structure and formation energy", "method": {"name": "r²SCAN+rVV10", "program": "dft", "known_error": "On compounds of Pa to Cm in our tests, with or without rVV10, it missed over 50 measured formation enthalpies by 0.07 to 0.08 eV per atom and 147 volumes by 2.2% on average. Its competing phases and elements may have used any of our builds. Put on one zero, their energies agreed within 0.13 meV per atom in nine of ten, but about one magnetic run in fifty ended in another state."}, "notes": ["A learned potential took the relaxation's first steps, and DFT finished it. No distortion of lower symmetry was looked for, except any that an order of spins or orbitals brings, so the crystal may be unstable against one.", "The values with spin–orbit coupling rest on a further run, with no atom moved and the spins started along c. All the others leave it out. With Pa to Cm we haven't tested the coupling's effect on the formation energy against measurement, and it can differ much between functionals and between programs.", "The hull is built from a list of measured and predicted phases of these elements, in the same method. Most of those were relaxed by a learned potential and then loosely by DFT, which in a few left the potential's cell as it was.", "In our tests the cohesive energies of Th to Cm missed by up to 1 eV per atom.", "A label such as K1 counts that element's sites, in the structure's order.", "The formation energy is relative to bcc K, bcc Li, α-U and trigonal Se.", "Our list of phases has no other structure of this formula, so none was compared.", "A partly filled 5f shell has several states in r²SCAN, and a calculation can end in one that is up to 0.1 eV per atom above the lowest, with another gap and another ranking of the magnetic orders.", "The moments on uranium are the spins alone, without the orbital moment, which opposes the spin and is usually as large or larger. The real moments on uranium, and their order, may be quite different, or they may vanish.", "Uranium has no stable isotope, so this crystal is radioactive.", "Its gap is called direct or indirect in the zone of the magnetic cell, which is twice as large as the crystal's primitive cell and folds its bands. r²SCAN puts the filled 5f levels of uranium too high and the empty ones too low, so the real gap may be much wider than r²SCAN's.", "With spin–orbit coupling a gap in r²SCAN+rVV10 is usually too narrow, so it needn't be nearer the real one than the gap without.", "r²SCAN+rVV10 can choose the wrong magnetic order, or give one to a crystal that really has none."], "values": {"formation_energy_eV_per_atom": -1.449, "energy_above_hull_meV_per_atom": 25, "cohesive_energy_eV_per_atom": 3.98, "band_gap_eV": 0.98, "gap_is_direct": false, "least_direct_gap_eV": 1.07, "density_g_per_cm3": 4.81, "volume_Å3_per_atom": 27.55, "magnetic_order": "antiferromagnetic", "kind_of_order_is_decided_in_this_method": true, "net_moment_μB_per_formula_unit": 0.0, "formation_energy_with_spin_orbit_eV_per_atom": -1.462, "band_gap_with_spin_orbit_eV": 0.81, "dimensions_of_bonding": 3, "is_polar": false, "nearest_neighbours_Å": {"U–Se": 2.66, "Li–Se": 2.79, "K–Se": 3.21}, "neighbours": {"K1": "6 Se (4 at 3.30 and 2 at 3.32 Å) [KSe₆ octahedron, angles 79 to 101°]", "K2": "6 Se (2 at 3.21 and 4 at 3.24 Å) [KSe₆ octahedron, angles 75 to 105°]", "Li": "6 Se (2 at 2.79 and 4 at 2.90 Å) [LiSe₆ octahedron, angles 84 to 96°]", "U": "6 Se (2 at 2.66 and 4 at 2.83 Å) [USe₆ octahedron, angles 83 to 97°]", "Se1": "1 U at 2.66 Å, 2 Li at 2.90 Å and 3 K (2 at 3.24 and 1 at 3.32 Å)", "Se2": "1 Li at 2.79 Å, 2 U at 2.83 Å and 3 K (1 at 3.21 and 2 at 3.30 Å)"}, "lowest_mixture_of_other_formulas": [{"formula": "K3USe4", "space_group": "P2/c", "share_of_atoms": 0.5, "formation_energy_eV_per_atom": -1.505, "structure_is_from": "Alexandria"}, {"formula": "Li2Se", "space_group": "Fm-3m", "share_of_atoms": 0.188, "formation_energy_eV_per_atom": -1.42, "structure_is_from": "the Materials Project"}, {"formula": "KU2Se6", "space_group": "Immm", "share_of_atoms": 0.188, "formation_energy_eV_per_atom": -1.362, "structure_is_from": "the Materials Project"}, {"formula": "K2USe3", "space_group": "C2/m", "share_of_atoms": 0.125, "formation_energy_eV_per_atom": -1.606, "structure_is_by_analogy": true}], "energy_above_that_mixture_meV_per_atom": 25}, "structure": {"cell": {"a": 6.97, "b": 4.239, "c": 7.824, "beta": 107.5}, "sites": [["K", "1a", 0, 0, 0], ["K", "1e", 0.5, 0.5, 0], ["Li", "1f", 0, 0.5, 0.5], ["U", "1g", 0.5, 0, 0.5], ["Se", "2m", 0.2519, 0, 0.701], ["Se", "2n", 0.2702, 0.5, 0.3]], "relaxed_in": "r²SCAN+rVV10", "before_relaxation": {"source": "a calculated one from the Alexandria database", "space_group": "P2/m", "cell": {"a": 7.09, "b": 4.254, "c": 7.929, "beta": 107.33}, "sites": [["K", "1a", 0, 0, 0], ["K", "1e", 0.5, 0.5, 0], ["Li", "1f", 0, 0.5, 0.5], ["U", "1g", 0.5, 0, 0.5], ["Se", "2m", 0.2517, 0, 0.6973], ["Se", "2n", 0.2739, 0.5, 0.3019]]}}, "notes_on_the_results": {"notes": ["Through its 6 Se, Li shares edges with 2 Li and 4 U. Through its 6 Se, U shares edges with 4 Li and 2 U. That count leaves out K."]}, "run_times": {"relaxation_and_ground_state": ["The learned potential PET-OMat, first guess at the structure, which DFT may not use (8 atoms): 9 s on 4 vCPUs (AMD EPYC).", "r²SCAN+rVV10 single point, 2 runs (8 atoms): 13 s (54 k-points, light settings) and 31 s (48 k-points, spin-polarised) on 4 vCPUs (Intel Xeon).", "r²SCAN+rVV10 single point, 9 runs (spin-polarised): from 6 s (16 atoms, 32 k-points, light settings) to 28 s (16 atoms, 36 k-points, light settings) on 16 vCPUs, summing to 2.1 min.", "r²SCAN+rVV10 relaxation (8 atoms, 96 k-points, spin-polarised, 6 steps): 1.9 min on 16 vCPUs (Intel Xeon).", "r²SCAN+rVV10 single point, 6 runs (8 atoms, spin-polarised, light settings): from 32 s (72 k-points) to 52 s (64 k-points) on 4 vCPUs (Intel Xeon), summing to 4.7 min.", "r²SCAN+rVV10 single point (16 atoms, 30 k-points, spin-polarised, light settings): 22 s on 16 vCPUs (Intel Xeon).", "r²SCAN+rVV10 single point with band energies, 4 runs (16 atoms, spin-polarised): from 21 s (36 k-points, bands at 15 k-points) to 63 s (90 k-points, bands at 125 k-points) on 16 vCPUs (Intel Xeon), summing to 2.8 min.", "r²SCAN+rVV10+SOC single point with band energies, 2 runs (16 atoms, 36 k-points): 49 s (bands at 15 k-points) and 68 s (with a search for the band edges over many further k-points) on 16 vCPUs (Intel Xeon).", "Together these used 2.8 vCPU-hours."]}}